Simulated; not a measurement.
{"formula": "Ti5CoGa4", "space_group": "P4/mmm", "property": "Bader charges", "method": {"name": "r²SCAN, with Bader's analysis of the density", "program": "our DFT code", "known_error": "In our tests on over 100 crystals, our DFT code's and VASP's mean charges of an element differed by 0.01 e in the median, and by about 0.3 e at most, in perchlorates, where our DFT code's match a calculation with all the electrons."}, "notes": ["Sites are numbered by element in the order of the structure's list, and are given only where an element's atoms differ by 0.05 e or more.", "A Bader charge is not an oxidation state: in a salt it's usually smaller, and in an alloy it also counts how the atoms share the space.", "Our own script averages the atoms' charges, and gives any maximum of the density on a bond between two like atoms of a non-metal or metalloid to those atoms.", "Electrons between the atoms, as in an electride, count as an atom's unless the density has a maximum there.", "The remaining notes are on the crystal's structure and ground state.", "r²SCAN puts the magnetic metals Cr, Fe and Co too low in energy beside many of their compounds, so one that has been made can seem unstable, most of all where that element is among its competing phases.", "r²SCAN can give a metal moments that are too large, or that the real one lacks, and can choose the wrong order."], "caution": "The crystal's structure or ground state is in some doubt; see the notes after the results.", "structure": {"cell": {"a": 2.819, "c": 18.915}, "sites": [["Ti", "1a", 0, 0, 0], ["Ti", "2g", 0, 0, 0.2077], ["Ti", "2g", 0, 0, 0.415], ["Co", "1d", 0.5, 0.5, 0.5], ["Ga", "2h", 0.5, 0.5, 0.1038], ["Ga", "2h", 0.5, 0.5, 0.3105]], "relaxed_in": "r²SCAN", "starting_structure": "a calculated one from the Alexandria database"}, "values": {"mean_charges_e": {"Ti": 1.03, "Co": -1.3, "Ga": -0.97}, "charges_of_unlike_sites_e": {"Ti1": 0.96, "Ti2": 0.97, "Ti3": 1.14}, "mean_basin_volumes_Å3": {"Ti": 11.5, "Co": 16.3, "Ga": 19.2}}, "ground_state": {"method": "r²SCAN", "program": "our DFT code", "energy_above_hull_meV_per_atom": 49, "magnetic_order": "antiferromagnetic", "kind_of_order_is_decided_in_this_method": false}, "notes_on_the_results": {"notes": ["The remaining notes are on the crystal's structure and ground state.", "The magnetic order is undecided, since the lowest states are too close to rank with confidence."]}, "run_times": {"this_property": ["Our DFT code, r²SCAN single point with Bader charges (20 atoms, 648 k-points, spin-polarised): 1.9 min on 16 vCPUs (AMD EPYC)."]}}